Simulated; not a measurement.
{"material": "amorphous SiO₂/largely crystalline HfO₂ with an oxide layer of 75% Ga and 25% Be", "family": "dipole layers between amorphous silica and largely crystalline hafnia", "design": {"dopant": "Be", "codopant": "Ga", "share": 75}, "added_cations_1e14_per_cm2": {"Be": 1.81, "Ga": 5.44}, "method": "Learned potentials made this structure. NEP89 quenched the two films, and PET-MAD relaxed them, and then, with every mass set to 25 u, melted the middle of the stack at 5000 K, held it at 3200 K for 4.5 ps, cooled it to 1400 K in 9 ps and then to 100 K, and relaxed it. r²SCAN at 500 eV (PAW, Γ point, dipole correction) then relaxed it for up to 12 steps, towards 0.12 eV/Å. Atoms tagged 0 stayed where the potentials put them, and those tagged 2 moved as one body. The undoped stacks' and crystalline oxides' values were calculated beforehand in the DFT code, with the same PAW files. A threshold shift is the vacuum step of a blank, which is the same stack with a layer of HfO₂, less this stack's.", "check_against_measurements": "This method missed its check: for six elements, differences between mean shifts were 0.32 V off, where 0.25 was allowed and predicting no change gives 0.44. That supports a large change's direction, and not its size. The other quantities are unchecked. No measured shift was compared for Be. No measured shift was compared for Ga.", "limits": "There is no silicon channel, gate metal or fixed charge, and the layer was put at the interface by hand. The potentials have no explicit long-range electrostatics. PET-MAD's energies favour large dipoles more than r²SCAN's do, so it probably exaggerates differences between layers. The slab's free faces can set its gap. The melt's height is fixed by an assumed volume for each oxide, which the added thickness mostly repeats.", "note": "This is one small glass. Its step scatters from glass to glass by 0.6 to 1.2 V, depending on the layer, so only the mean of many is a prediction. A state's shares are as the DFT code divides it among the atoms, and another division would give other shares.", "zero_of_the_shifts": "The blank only adds HfO₂ to HfO₂, which should shift nothing, yet its vacuum step lies 0.26 ± 0.05 V from that of the stack with no layer, for an unknown cause. So the zero of these shifts is unsure by about that much, and those from the blank were mostly more negative than the measured ones.", "threshold_shift_of_all_cells_V": {"mean": 0.163, "standard_error": 0.08, "cells": 128, "mean_from_the_stack_with_no_layer": 0.428}, "r2SCAN": {"vacuum_step_hafnia_less_silica_eV": -1.3, "slab_gap_eV": 4.196, "highest_filled_state_shares": {"Si": 0.01, "O": 0.94, "Hf": 0.03, "Ga": 0.02, "Be": 0.0}, "lowest_empty_state_shares": {"Si": 0.01, "O": 0.5, "Hf": 0.27, "Ga": 0.21, "Be": 0.01}, "threshold_shift_V": -0.675, "largest_force_left_eV_per_angstrom": 0.063, "dopants": {"Be": {"effective_coordination_number": 3.46, "oxygen_bond_angstrom": 1.604, "share_of_its_oxygens_on_Si": 0.17, "share_of_its_oxygens_on_Hf": 0.83}, "Ga": {"effective_coordination_number": 4.12, "oxygen_bond_angstrom": 1.876, "share_of_its_oxygens_on_Si": 0.08, "share_of_its_oxygens_on_Hf": 0.88}}, "Si_O_Si_bridges": 46, "oxygens_on_one_Si": 4, "O_O_bonds": 0}, "structure_from_the_learned_potentials": {"cell_angstrom": [10.5, 10.5, 28.0], "elements": "Si Si O O O Si O Si Si O O Si O O Si O O O O O O Si O O Si Si Si Si O O O Si O O O O Si O Si O O O O O Si O O O Si O O Si O Si O O Si O O O Si O Si O O O O O Si O Si O O O O Hf O Hf O Hf O O Hf O Hf Hf O O Hf O O O Hf O Hf O Hf O O O Hf O Hf O Hf Hf O Hf O O O O O O O O O O O O Hf O O O O Hf Hf O O Hf O O O Hf Hf Hf O Hf O O Hf O O O O O Ga O O Ga Ga Ga O Ga O Be Be O O O O Ga O", "tags": "0110110001000111101101101011110110011101111111001001001110100000110001002121111122221222211212122111112211122121112121212212121212222122211122111111111111111111111", "positions_angstrom": [[5.265, 9.789, 6.094], [7.572, 5.754, 9.129], [0.462, 7.621, 17.323], [4.364, 3.748, 6.498], [8.64, 5.257, 10.258], [2.472, 2.903, 13.409], [2.082, 4.79, 7.149], [4.171, 7.804, 8.107], [0.012, 1.104, 6.82], [3.117, 9.54, 11.817], [4.382, 6.175, 7.826], [0.307, 8.926, 5.829], [2.952, 1.602, 7.303], [9.605, 1.27, 13.052], [9.087, 8.108, 11.361], [8.804, 3.84, 13.251], [5.765, 5.483, 12.245], [5.263, 8.869, 7.471], [9.959, 3.058, 11.034], [9.02, 9.62, 11.872], [6.665, 4.502, 8.619], [3.588, 8.092, 11.273], [1.799, 2.938, 9.025], [0.81, 10.486, 5.932], [8.478, 0.116, 13.006], [8.231, 9.89, 6.066], [1.06, 6.367, 12.245], [6.284, 6.857, 11.544], [3.346, 4.114, 12.692], [2.753, 1.548, 12.523], [0.596, 0.721, 8.319], [6.166, 1.746, 11.718], [0.878, 3.128, 13.325], [3.448, 6.298, 5.458], [4.139, 8.991, 5.168], [7.731, 7.407, 12.098], [3.344, 0.576, 11.383], [6.903, 2.51, 10.479], [2.056, 1.378, 8.637], [2.517, 7.015, 11.82], [9.175, 8.133, 9.725], [7.959, 9.738, 14.344], [6.51, 6.704, 9.941], [5.658, 2.947, 12.706], [10.085, 4.485, 10.25], [4.905, 0.913, 11.17], [1.498, 8.148, 5.038], [10.365, 4.466, 8.625], [9.922, 2.821, 12.663], [6.758, 9.815, 5.407], [2.825, 8.132, 7.248], [5.933, 3.374, 9.496], [8.307, 6.558, 7.918], [2.994, 7.885, 5.641], [3.818, 8.05, 9.66], [2.7, 0.649, 9.895], [4.815, 4.188, 12.032], [8.932, 0.849, 6.457], [10.396, 7.486, 12.03], [9.318, 9.075, 5.14], [3.603, 5.219, 6.718], [0.397, 2.699, 6.71], [4.455, 2.186, 7.105], [5.073, 0.924, 6.268], [4.738, 3.985, 10.422], [0.731, 5.287, 11.058], [5.297, 2.321, 8.504], [10.45, 8.149, 7.247], [1.056, 3.74, 7.819], [5.096, 7.898, 11.881], [9.045, 8.014, 8.077], [8.076, 9.159, 7.499], [2.216, 5.756, 22.902], [4.046, 10.161, 17.352], [9.212, 5.756, 22.899], [7.644, 7.647, 15.076], [2.244, 7.243, 19.065], [3.998, 6.168, 18.832], [7.079, 0.712, 12.476], [7.512, 0.939, 18.852], [9.205, 2.946, 22.958], [2.211, 0.505, 22.908], [0.463, 1.797, 22.536], [0.467, 0.544, 20.953], [7.698, 3.833, 14.895], [9.218, 9.635, 21.439], [9.217, 0.507, 22.91], [0.462, 3.27, 21.15], [3.964, 7.046, 22.535], [4.12, 4.937, 17.197], [9.313, 4.687, 19.046], [5.713, 8.196, 22.962], [7.561, 6.14, 18.829], [5.709, 0.505, 22.895], [2.121, 8.804, 17.609], [7.472, 0.538, 20.952], [2.215, 4.383, 21.431], [2.298, 2.016, 18.994], [2.262, 4.664, 19.17], [6.96, 10.469, 17.11], [5.799, 3.528, 17.744], [5.819, 7.24, 18.953], [9.209, 4.381, 21.433], [7.45, 5.792, 20.952], [0.556, 6.09, 18.732], [4.014, 0.938, 18.904], [4.87, 0.84, 15.122], [5.707, 4.385, 21.435], [2.216, 2.948, 22.959], [1.109, 5.162, 16.886], [2.214, 8.198, 22.961], [9.294, 7.168, 19.121], [2.262, 9.964, 19.282], [5.736, 2.004, 19.16], [7.468, 8.516, 21.15], [9.271, 1.938, 19.151], [5.709, 5.754, 22.913], [9.035, 9.912, 19.22], [3.952, 0.536, 20.947], [7.063, 5.094, 17.257], [5.715, 9.627, 21.432], [5.706, 2.946, 22.959], [2.785, 9.267, 15.485], [3.965, 8.512, 21.142], [5.726, 9.945, 19.329], [3.959, 1.796, 22.528], [2.28, 3.494, 17.458], [3.961, 3.26, 21.134], [5.639, 4.725, 19.366], [7.463, 7.045, 22.537], [0.467, 8.516, 21.14], [0.468, 5.793, 20.948], [7.456, 3.266, 21.14], [0.507, 0.963, 18.843], [0.467, 7.049, 22.53], [2.216, 9.634, 21.433], [3.968, 5.789, 20.951], [5.761, 8.806, 17.637], [0.502, 2.534, 17.393], [9.376, 6.908, 15.11], [7.459, 1.799, 22.531], [9.219, 8.196, 22.962], [4.061, 2.357, 17.227], [9.347, 4.209, 15.955], [3.952, 7.633, 17.276], [0.432, 10.076, 17.412], [6.708, 0.468, 15.333], [5.572, 3.524, 15.512], [3.79, 6.28, 14.578], [9.309, 3.341, 17.703], [9.478, 8.649, 17.923], [3.942, 7.877, 15.28], [7.759, 7.944, 17.156], [0.099, 5.554, 15.312], [7.647, 1.914, 14.877], [4.382, 2.337, 15.517], [3.871, 10.368, 15.796], [1.033, 5.803, 13.746], [2.941, 2.824, 14.975], [7.582, 2.586, 17.491], [6.708, 5.879, 14.815], [4.986, 5.28, 15.421], [5.689, 8.568, 15.513]]}, "structure_after_r2SCAN": {"cell_angstrom": [10.5, 10.5, 28.0], "elements": "Si Si O O O Si O Si Si O O Si O O Si O O O O O O Si O O Si Si Si Si O O O Si O O O O Si O Si O O O O O Si O O O Si O O Si O Si O O Si O O O Si O Si O O O O O Si O Si O O O O Hf O Hf O Hf O O Hf O Hf Hf O O Hf O O O Hf O Hf O Hf O O O Hf O Hf O Hf Hf O Hf O O O O O O O O O O O O Hf O O O O Hf Hf O O Hf O O O Hf Hf Hf O Hf O O Hf O O O O O Ga O O Ga Ga Ga O Ga O Be Be O O O O Ga O", "tags": "0110110001000111101101101011110110011101111111001001001110100000110001002121111122221222211212122111112211122121112121212212121212222122211122111111111111111111111", "positions_angstrom": [[5.265, 9.789, 6.094], [7.582, 5.751, 9.126], [0.867, 7.952, 17.083], [4.364, 3.748, 6.498], [8.651, 5.273, 10.26], [2.664, 3.037, 13.371], [2.082, 4.79, 7.149], [4.171, 7.804, 8.107], [0.012, 1.104, 6.82], [3.231, 9.617, 11.835], [4.382, 6.175, 7.826], [0.307, 8.926, 5.829], [2.952, 1.602, 7.303], [9.829, 1.423, 12.929], [9.21, 8.221, 11.307], [9.076, 4.085, 13.146], [5.93, 5.538, 12.197], [5.263, 8.869, 7.471], [10.124, 3.135, 10.985], [9.198, 9.772, 11.696], [6.665, 4.502, 8.619], [3.708, 8.189, 11.25], [1.807, 2.94, 9.014], [0.81, 10.486, 5.932], [8.725, 0.274, 12.849], [8.231, 9.89, 6.066], [1.185, 6.487, 12.132], [6.405, 6.946, 11.532], [3.498, 4.264, 12.657], [2.934, 1.672, 12.499], [0.596, 0.721, 8.319], [6.272, 1.777, 11.675], [1.078, 3.258, 13.298], [3.448, 6.298, 5.458], [4.139, 8.991, 5.168], [7.844, 7.566, 12.072], [3.453, 0.646, 11.368], [6.983, 2.522, 10.415], [2.056, 1.378, 8.637], [2.628, 7.094, 11.679], [9.244, 8.145, 9.692], [8.333, 9.957, 14.233], [6.577, 6.762, 9.93], [5.755, 2.987, 12.632], [10.126, 4.566, 10.229], [5.029, 0.908, 11.14], [1.498, 8.148, 5.038], [10.365, 4.466, 8.625], [10.133, 2.984, 12.611], [6.758, 9.815, 5.407], [2.825, 8.132, 7.248], [5.963, 3.364, 9.476], [8.307, 6.558, 7.918], [2.994, 7.885, 5.641], [3.91, 8.147, 9.644], [2.748, 0.704, 9.908], [4.956, 4.26, 11.989], [8.932, 0.849, 6.457], [10.511, 7.611, 11.996], [9.318, 9.075, 5.14], [3.603, 5.219, 6.718], [0.397, 2.699, 6.71], [4.455, 2.186, 7.105], [5.073, 0.924, 6.268], [4.801, 4.02, 10.398], [0.775, 5.428, 10.961], [5.297, 2.321, 8.504], [10.45, 8.149, 7.247], [1.056, 3.74, 7.819], [5.21, 7.979, 11.865], [9.045, 8.014, 8.077], [8.076, 9.159, 7.499], [2.656, 6.134, 22.662], [4.444, 10.481, 17.126], [9.652, 6.134, 22.658], [8.0, 7.903, 14.871], [2.66, 7.604, 18.823], [4.407, 6.512, 18.599], [7.255, 0.8, 12.428], [7.924, 1.283, 18.614], [9.645, 3.324, 22.718], [2.651, 0.883, 22.668], [0.903, 2.175, 22.296], [0.907, 0.922, 20.712], [8.036, 4.116, 14.829], [9.659, 10.013, 21.198], [9.657, 0.885, 22.669], [0.902, 3.648, 20.909], [4.404, 7.423, 22.294], [4.522, 5.258, 16.98], [9.731, 5.032, 18.834], [6.154, 8.573, 22.721], [7.972, 6.49, 18.576], [6.15, 0.883, 22.654], [2.53, 9.142, 17.375], [7.912, 0.916, 20.711], [2.655, 4.761, 21.19], [2.718, 2.362, 18.779], [2.697, 5.023, 18.957], [7.356, 10.794, 16.893], [6.196, 3.862, 17.542], [6.23, 7.584, 18.736], [9.649, 4.759, 21.192], [7.89, 6.17, 20.712], [0.976, 6.44, 18.521], [4.437, 1.275, 18.671], [5.219, 1.148, 14.918], [6.147, 4.763, 21.194], [2.656, 3.326, 22.718], [1.512, 5.477, 16.715], [2.654, 8.576, 22.72], [9.707, 7.516, 18.892], [2.688, 10.323, 19.041], [6.165, 2.351, 18.95], [7.908, 8.894, 20.909], [9.684, 2.279, 18.928], [6.149, 6.131, 22.672], [9.47, 10.261, 18.969], [4.392, 0.914, 20.706], [7.474, 5.417, 17.003], [6.155, 10.005, 21.191], [6.147, 3.324, 22.718], [3.172, 9.574, 15.266], [4.405, 8.89, 20.901], [6.149, 10.296, 19.094], [4.399, 2.174, 22.288], [2.687, 3.799, 17.243], [4.401, 3.638, 20.893], [6.078, 5.086, 19.127], [7.903, 7.423, 22.296], [0.907, 8.894, 20.899], [0.908, 6.171, 20.707], [7.897, 3.644, 20.899], [0.93, 1.296, 18.604], [0.907, 7.427, 22.29], [2.656, 10.012, 21.192], [4.408, 6.167, 20.71], [6.162, 9.134, 17.422], [0.919, 2.853, 17.18], [9.719, 7.166, 14.955], [7.9, 2.177, 22.29], [9.659, 8.574, 22.721], [4.491, 2.668, 17.039], [9.747, 4.476, 15.798], [4.371, 7.949, 17.042], [0.863, 10.412, 17.175], [7.044, 0.742, 15.118], [5.888, 3.832, 15.296], [4.11, 6.592, 14.381], [9.733, 3.662, 17.527], [9.888, 8.982, 17.677], [4.338, 8.196, 15.05], [8.132, 8.255, 16.953], [0.436, 5.824, 15.197], [7.957, 2.206, 14.695], [4.74, 2.624, 15.35], [4.234, 10.678, 15.581], [1.293, 5.925, 13.615], [3.206, 3.014, 14.92], [7.987, 2.934, 17.248], [7.036, 6.161, 14.593], [5.327, 5.592, 15.194], [6.072, 8.896, 15.281]]}, "run_times": ["melt and quench of 2 cells with the learned potential PET-MAD, 64 runs (163 atoms): 2,956 to 6,486 s each on 4 vCPUs (AMD EPYC).", "r²SCAN relaxation, 128 runs (163 atoms): 114 to 1,093 s each on 16 vCPUs (AMD EPYC, Intel Xeon).", "HSE06 single point, 4 runs (163 atoms): 380 to 1,127 s each on 16 vCPUs (AMD EPYC, Intel Xeon)."]}